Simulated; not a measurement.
{"formula": "Ba3Sn2VO9", "space_group": "C2/m", "property": "Mössbauer parameters", "of": {"nucleus": "119Sn"}, "method": {"name": "r²SCAN", "program": "dft", "known_error": "In our tests its isomer shifts missed 27 measured ones by 0.12 mm/s on average, and its splittings were typically a quarter off, and too large for tin(II)."}, "notes": ["The parameters are for atoms at rest. Velocities are for the γ ray of 23.87 keV. They are calculated without the U, on the structure and in the magnetic order that r²SCAN+U gave. The splitting has the sign of eQVzz, for the excited level's tabulated quadrupole moment Q of −132 mb (Stone, IAEA, INDC(NDS)-0833, 2021).", "The hyperfine field rests on the calculated magnetic order, leaves out its orbital and dipolar parts, and isn't given as a value. At Sb in Pd₂MnSb it was 15% too large (Phys. Rev. C 13, OSTI 7362589).", "The isomer shift is against CaSnO₃ or SnO₂, from the density at the nucleus by a straight line that is fitted to the measured shifts of 27 sites. How well it ranks similar crystals hasn't been tested.", "Spin–orbit coupling is left out, which can move the gradients at and beside Sn. In our tests it moved some heavy elements' by next to nothing, and Bi's in Bi₂Se₃ by over half.", "The gradients are those of the magnetic state, whose order, uneven filling of the orbitals or slight distortion can give a site a gradient or an asymmetry that the structure's symmetry forbids.", "The remaining notes are on the crystal's structure and ground state.", "r²SCAN+U can choose the wrong magnetic order, or give one to a crystal that really has none.", "A U can give moments to a compound with one d electron that really has none, as it does the metal SrVO₃, and VO₂, whose ions really pair.", "With a U, an order of the d orbitals can distort a crystal far more than it really does."], "caution": "The crystal's structure or ground state is in some doubt; see the notes after the results.", "values": {"sites": {"Sn": {"isomer_shift_mm_per_s": 0.07, "quadrupole_splitting_mm_per_s": -0.24, "Vzz_1e21_V_per_m2": 2.92, "asymmetry": 0.02, "Vzz_axis": "towards a neighbouring O", "contact_hyperfine_field_T": null}}}, "structure": {"cell": {"a": 9.933, "b": 5.789, "c": 7.057, "beta": 90.83}, "sites": [["Ba", "2a", 0, 0, 0], ["Ba", "4i", 0.3349, 0, 0.3358], ["Sn", "4i", 0.3329, 0, 0.8284], ["V", "2c", 0, 0, 0.5], ["O", "2b", 0, 0.5, 0], ["O", "4e", 0.25, 0.25, 0], ["O", "4i", 0.1541, 0, 0.6599], ["O", "8j", 0.0856, 0.2459, 0.3395]], "relaxed_in": "r²SCAN+U (U = 1 eV on V)", "starting_structure": "a calculated one from the Alexandria database"}, "ground_state": {"method": "r²SCAN+U", "program": "dft", "energy_above_hull_meV_per_atom": 60, "magnetic_order": "antiferromagnetic"}, "notes_on_the_results": {"notes": ["At Sn the calculation gives a contact hyperfine field of size 0.9 T.", "By Löwdin's projections, Sn's valence shell holds 0.75 s and 1.51 p electrons, of which the p orbital along the axis of Vzz holds 0.50 electrons, and the two across it 0.50 each on average. These counts move charge from anions to cations, so they compare only between sites with like neighbours, and to about 0.03 electron. In our tests an imbalance of under 0.2 electron followed the gradient poorly. In a few test crystals an s electron was worth about +3.6 mm/s of shift, and a p electron −0.4.", "The remaining notes are on the crystal's structure and ground state.", "The crystal's relaxation began in space group P-3m1 with 15 atoms in the primitive cell, and didn't keep that symmetry.", "The electrons with a U may settle in several states, and this is the lowest that a search found in this cell."]}, "run_times": {"this_property": ["r²SCAN single point, 3 runs (30 atoms, spin-polarised): from 30 s (24 k-points) to 1.7 min (96 k-points) on 16 vCPUs (AMD EPYC), summing to 3.6 min.", "r²SCAN single point with electric field gradients (30 atoms, 96 k-points, spin-polarised): 69 s on 16 vCPUs (AMD EPYC).", "Together these used 76 vCPU-minutes."]}}